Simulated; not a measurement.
{"formula": "C12H20N14Ni", "space_group": "P-1", "property": "band gap and magnetic moments under pressure", "method": {"name": "r²SCAN+rVV10, from cells of slightly less and more volume with the shape and atoms relaxed, at 0 K", "program": "dft", "known_error": "In our tests of r²SCAN on nine mostly stiff crystals without moments, the gap's dE/d ln V was on average 1.0 eV from the measured one and its dE/dP 7 meV per GPa, though a soft crystal's error per GPa can be many times that, and those tests say nothing of a magnet's slopes."}, "notes": ["Its molecules, chains or layers are only weakly bound to one another, so the modulus, and any slope per GPa, is rough.", "The remaining notes are on the crystal's structure and ground state.", "r²SCAN makes azides too stable beside N₂. So an azide can seem stable though the real one would release energy by giving off N₂.", "Without a U, the gap in r²SCAN+rVV10 of a compound with moments on an open d shell can be several times too narrow.", "r²SCAN+rVV10 can choose the wrong magnetic order, or give one to a crystal that really has none."], "caution": "The crystal's structure or ground state is in some doubt; see the notes after the results.", "values": {"gap_slope_with_pressure_meV_per_GPa": -85.8, "gap_slope_with_log_volume_eV": 1.55, "least_direct_gap_slope_with_log_volume_eV": 1.55, "log_moment_slope_with_log_volume": null, "hydrostatic_bulk_modulus_GPa": 18.1}, "structure": {"cell": {"a": 7.137, "b": 7.692, "c": 8.059, "alpha": 97, "beta": 102.28, "gamma": 111.88}, "sites": [["Ni", "1a", 0, 0, 0], ["C", "2i", 0.0818, 0.6204, 0.851], ["C", "2i", 0.2731, 0.5715, 0.918], ["C", "2i", 0.3058, 0.8483, 0.0827], ["C", "2i", 0.3721, 0.2907, 0.3499], ["C", "2i", 0.3879, 0.0305, 0.2106], ["C", "2i", 0.4203, 0.7207, 0.5541], ["N", "2i", 0.0218, 0.7907, 0.4128], ["N", "2i", 0.0647, 0.1552, 0.694], ["N", "2i", 0.1195, 0.7934, 0.9773], ["N", "2i", 0.1533, 0.1009, 0.8047], ["N", "2i", 0.2754, 0.1299, 0.197], ["N", "2i", 0.4054, 0.7317, 0.0683], ["N", "2i", 0.4384, 0.9009, 0.6546], ["H", "2i", 0.0664, 0.4974, 0.1562], ["H", "2i", 0.069, 0.6519, 0.7212], ["H", "2i", 0.2275, 0.4348, 0.9586], ["H", "2i", 0.263, 0.2731, 0.4302], ["H", "2i", 0.2783, 0.6001, 0.5559], ["H", "2i", 0.3583, 0.5655, 0.8217], ["H", "2i", 0.3164, 0.9405, 0.6425], ["H", "2i", 0.3987, 0.4264, 0.309], ["H", "2i", 0.4105, 0.7291, 0.4185], ["H", "2i", 0.4325, 0.2177, 0.8896]], "relaxed_in": "r²SCAN+rVV10", "starting_structure": "a measured one from the Crystallography Open Database"}, "ground_state": {"method": "r²SCAN+rVV10", "program": "dft", "energy_above_hull_meV_per_atom": 217, "band_gap_eV": 2.16, "magnetic_order": "ferromagnetic", "kind_of_order_is_decided_in_this_method": false}, "notes_on_the_results": {"notes": ["With 2% less and more volume (steps of 0.02 in ln V), and the shape and atoms relaxed, in the same magnetic order, the pressure changes by +0.39 and −0.33 GPa, which is a bulk modulus of 18.1 GPa. Each 1% of volume changes a by 0.21%, b by 0.47% and c by 0.51%, and the angles too.", "The r²SCAN+rVV10 gap changes by −32 meV when squeezed and by +30 meV when stretched, so dE/d ln V is 1.55 eV and dE/dP is −85.8 meV per GPa.", "The gap stays direct, so the least direct gap has nearly the same slope.", "The moments are too weak for a slope, at 0.048 μB per atom. From the squeezed cell to the stretched one, the integral of the spin density's size is 0.048, 0.048 and 0.048 μB per atom.", "The remaining notes are on the crystal's structure and ground state.", "Its volume ends 6% smaller than in the measured structure from which it began. The calculation leaves out thermal and zero-point expansion.", "The magnetic order is undecided, since the lowest states are too close to rank with confidence. The spins lie 7.1 Å or more apart and hardly couple, so they would be paramagnetic at all but the lowest temperatures.", "The gap depends on the order: in r²SCAN+rVV10 and on the same k-points, another state, with opposed spins and no net moment, has a gap that is 0.09 eV wider."]}, "run_times": {"this_property": ["r²SCAN+rVV10 relaxation in a fixed cell, 11 runs (47 atoms, 112 k-points, spin-polarised): from 48 s (1 step) to 3.5 min (8 steps) on 16 vCPUs, summing to 23 min.", "r²SCAN+rVV10 single point with band energies, 3 runs (47 atoms, 112 k-points, spin-polarised): from 45 s (bands at 52 k-points) to 62 s (bands at 54 k-points) on 16 vCPUs (Intel Xeon), summing to 2.6 min.", "Together these used 6.8 vCPU-hours."]}}